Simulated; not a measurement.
{"formula": "La4Au2N", "space_group": "Cmce", "property": "orbital make-up of the electronic states", "method": {"name": "r²SCAN, with Löwdin's projections of the states", "program": "our DFT code", "known_error": "In our tests on 61 crystals, our DFT code and VASP agreed within 0.05 eV on a centre and 1 point on a share nine times in ten, but another choice of orbitals often changes a share by 10 to 60% of itself, and typically moves a centre by 0.1 eV, or by 0.3 for an early metal's d and 0.7 for a metal's p."}, "notes": ["Our DFT code projects the states on free atoms' orbitals, made orthogonal by Löwdin's method, and our own script averages over energy, so counts and shares are approximate.", "A shell's centre is the mean energy of the middle 80% of its filled states, over all its element's atoms, and its marks are the means around their 10% and 90% points. Its count includes its share of the bonds, so a formally empty shell has one too.", "What a shell has below the lowest energy that is counted, as in the 2s bands of N, O and F, is left out, so its count can be short.", "Energies are from the Fermi level, and states are counted down to −12 eV. A shell may have gaps between its marks, so its centre is a mean and needn't be a level. Weight in a distant band can pull a mark far out, and the centre too.", "Densities of states are of both spins, and are converged to about 5%, except beside narrow peaks and in dips. Those at the Fermi level are averaged over about 0.1 eV, so beside a steep edge they take in its tail.", "The rest of the states lies in shells that aren't named, such as most elements' outer s, or in no orbital, as between the atoms. Most metals' empty p shells aren't projected on, so their neighbours' counts and shares take in part of that weight.", "The d shell of La is wide enough to take in part of the neighbours' states, so its weight in the filled states and at the Fermi level can be too high.", "The f shell of La is empty in the free atom, so its count is mixed in from other states, and its weight in the filled states and at the Fermi level depends much on the projection.", "These states are calculated without spin–orbit coupling, which would split Au 5d."], "values": {"filled_shells": {"La 5d": {"electrons_per_atom": 2.0, "centre_eV": -1.88, "lower_mark_eV": -4.9, "upper_mark_eV": -0.2}, "La 4f": {"electrons_per_atom": 0.2, "centre_eV": -2.19, "lower_mark_eV": -4.9, "upper_mark_eV": -0.2}, "Au 5d": {"electrons_per_atom": 9.5, "centre_eV": -4.93, "lower_mark_eV": -5.3, "upper_mark_eV": -4.6}, "N 2p": {"electrons_per_atom": 3.9, "centre_eV": -2.92, "lower_mark_eV": -3.8, "upper_mark_eV": -2.0}}, "states_at_the_fermi_level_per_eV_per_atom": 0.69, "mean_states_per_eV_per_atom_in_ranges_from_the_fermi_level": {"−1.5 to 0 eV": 0.66, "−0.3 to 0 eV": 0.8, "0 to 0.3 eV": 0.78, "0 to 1.5 eV": 0.95}, "shares_at_the_fermi_level_percent": {"La 5d": 70, "La 4f": 6, "Au 5d": 3, "N 2p": 1, "the rest": 20}, "states_at_the_fermi_level_per_eV_per_atom_of_its_element": {"La 5d": 0.84, "La 4f": 0.072, "Au 5d": 0.066, "N 2p": 0.057}}, "structure": {"cell": {"a": 7.221, "b": 14.675, "c": 7.302}, "sites": [["La", "8e", 0.25, 0.022, 0.25], ["La", "8f", 0, 0.1755, 0.9393], ["Au", "8f", 0, 0.1251, 0.5311], ["N", "4a", 0, 0, 0]], "relaxed_in": "r²SCAN", "starting_structure": "a calculated one from the Alexandria database"}, "ground_state": {"method": "r²SCAN", "program": "our DFT code", "energy_above_hull_meV_per_atom": 40, "magnetic_order": "none"}, "notes_on_the_results": {"notes": ["Within 1.5 eV of the Fermi level the density of states, per eV and atom and averaged over about 0.1 eV, is highest (1.56) at the upper end of that range. Within 1.5 eV of the Fermi level it is lowest (0.12) at the lower end of that range."]}, "run_times": {"this_property": ["Our DFT code, r²SCAN single point with density of states (14 atoms, 180 k-points, 900-point k-mesh for the density of states): 63 s on 16 vCPUs (AMD EPYC)."]}}